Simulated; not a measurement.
{"formula": "GeSi", "space_group": "F-43m", "property": "point defect", "of": {"defect": "Be on Ge's site"}, "method": {"name": "HSE06 supercell at one k-point, with the atoms relaxed from where r²SCAN left them after a search in PBEsol, and corrected for its size, with r²SCAN's changes of energy in a larger supercell of 128 atoms", "program": "VASP 6.6.1, with our DFT code for the band gap and the permittivities, our DFT code for the step to the valence-band top, and pydefect 0.10.1 for the correction", "known_error": "This sort of defect wasn't checked systematically, but donors' levels deeper than 0.1 eV were 0.3 eV from measured ones on average, and anion vacancies' 0.5 eV; those tests had no larger supercell and no relaxation in the hybrid. This method failed a later check on impurities of many sorts, though it would have passed without the cases in Ge. It missed 11 of 52 measured levels, and we allowed at most a fifth. With each missed one put at a band edge, it was off by 17% of the gap on average, and a guess of mid-gap by 24%. That leaves out 54 more, which it hadn't settled or hadn't been run for. Of the 33 in hosts other than Ge it missed 2, and was off by 9%, against that guess's 24%. Any check of this hybrid's levels against measurement, here or in the notes, used r²SCAN's step from the supercell's highest filled level to the valence-band top. None was repeated with the hybrid's own step, which is used here. That step is calculated in our DFT code, and is taken to be the same in VASP."}, "notes": ["Charges from 0 to −2 were calculated, in a supercell of 54 atoms whose images lie 11.8 Å apart. There, at one mean-value k-point, away from Γ, VASP relaxed eight defect structures with PBEsol, and then, with r²SCAN, the best at each charge that the defect held. A relaxation stops, often at its first step in the second functional, once it is predicted to gain under 4 meV more in the first or 8 meV in the second, and that gain is counted. One that runs out of steps may have up to 50 meV left. The size correction (after Kumagai and Oba) uses a static permittivity of 13.0.", "Only the nearest neighbours are listed, so longer bonds may be left out."], "caution": "Some of these results are doubtful; see the notes after them.", "structure": {"cell": {"a": 5.545}, "sites": [["Ge", "4a", 0, 0, 0], ["Si", "4c", 0.25, 0.25, 0.25]], "relaxed_in": "r²SCAN", "starting_structure": "a calculated one from the Materials Project"}, "values": {"host_band_gap_eV": 1.1, "stable_charges": [0, -1, -2], "further_charges_may_be_stable": true, "transition_levels": [{"charges": "0/-1", "above_valence_band_eV": null, "below_conduction_band_eV": null}, {"charges": "-1/-2", "above_valence_band_eV": null, "below_conduction_band_eV": null}]}, "ground_state": {"method": "r²SCAN", "program": "our DFT code", "energy_above_hull_meV_per_atom": 13, "magnetic_order": "none"}, "notes_on_the_results": {"notes": ["VASP then relaxed the perfect cell and two of the defect's structures in HSE06, on the same lattice. The perfect cell's atoms hardly moved. The valence-band top is the perfect cell's highest level, moved by HSE06's own step from its k-point to the true top, and the gap of 1.1 eV is HSE06's by our DFT code. The step from the perfect cell's highest filled level to the valence-band top is 0.26 eV, by two HSE06 runs in our DFT code on r²SCAN's structures: the perfect supercell at its one k-point, and the crystal's own cell on a k-mesh. Having only one k-point shifts that level, usually downwards through the exact exchange, and counting the step from it cancels that error.", "A carrier is widely spread in the hybrid. In so small a cell its exchange with itself and the size correction then make its level too deep, so that isn't settled. In our tests such acceptors came out 0.15 to 0.35 eV deeper than measured.", "With r²SCAN, VASP also relaxed the states that are stable or nearly so in a larger supercell, of 128 atoms whose images lie 15.7 Å apart, and corrected them likewise. That changed their energies by +0.02 eV at −2. HSE06 wasn't run in that cell, and its energies at those charges are given the same changes.", "As the Fermi level rises through the gap, the defect's charge goes from 0 to −1, then −2. (0/−1) isn't settled: at a charge of 0, a further hole may well be held like the one before it, but this method can't show by how much. (−1/−2) isn't settled, and came out 0.45 eV above the valence-band top and 0.65 eV below the conduction-band bottom. It isn't known whether the defect can turn positive.", "Counting from the valence-band top, the study from r²SCAN's energies, in the same gap, has (0/−1) shallow, about 0.032 eV from the valence-band top by a hydrogen-like model; (−1/−2) shallow, about 0.13 eV from the valence-band top by a hydrogen-like model.", "At a charge of −2, it has 4 Si at 2.20 Å, where Ge had 4 Si at 2.40 Å. At a charge of −1, with one unpaired electron, it has 4 Si at 2.21 Å, where Ge had 4 Si at 2.40 Å.", "The defect's own relaxation in HSE06 gained 0.02 eV at −1 and 0.01 eV at −2. At a charge of −1 a carrier has a wide orbital, which in so small a cell gains up to 0.11 eV too much by exchange with itself, so it may be bound that much less.", "The following capture's numbers are only for information, and aren't settled, since its level isn't. At a charge of −1 the defect can capture an electron from the conduction-band bottom, which frees 0.65 eV. The atoms then move, by 0.5 amu^½ Å in mass-weighted distance, and give 0.06 eV to phonons, so the emission peaks at 0.59 eV. They relax too little within the cell for the phonons' energy to be told from noise, but by a classical estimate the band is 0.13 eV wide at half its height at 300 K. As it came, that energy is 51 meV, for a Huang–Rhys factor of 1.1, which is only for information. The two states' parabolas cross 1.6 eV up, which is the classical barrier to capture without light. Any error in HSE06's gap passes into these energies.", "Another form of this crystal is 5 meV per atom lower, so this one may be unstable to a distortion that this supercell can't hold.", "The functionals r²SCAN, HSE06 and DD-RSH-CAM agree that this defect can turn negative (an acceptor level), and that it is stable at a charge of 0, −1 and −2. A level counts here however deep it is, and needn't dope the crystal. Further charges may be stable in each. No level has a value in two of them. These results aren't independent: each hybrid starts from r²SCAN's structures and spins and tries no other charge, and r²SCAN takes HSE06's band edges.", "The remaining notes are on the crystal's structure and ground state.", "At its size, the gap in r²SCAN is typically 20 to 40% too narrow, by our tests, and can be under half the real one."]}, "run_times": {"this_property": ["Our DFT code, r²SCAN single point (2 atoms, 6×6×6 k-mesh): 2 s on 4 vCPUs (AMD EPYC 9R05).", "Our DFT code, HSE06 single point with band energies (2 atoms, 7×7×7 k-mesh, bands at 3 k-points): 6 s on 16 vCPUs (AMD EPYC).", "Our DFT code, r²SCAN single point with band energies (2 atoms, 432 k-points, bands at 4 k-points): 3 s on 4 vCPUs (Intel Xeon 6975P-C).", "Our DFT code, r²SCAN DFPT Γ-point phonons, permittivity and Born charges with their ground state (2 atoms, 7×7×7 k-mesh, 10×10×10 k-mesh for the density and further k-points of its own for the field's response): 12 s on 4 vCPUs (Intel Xeon 6975P-C).", "pydefect, finite-size charge corrections, 11 runs: 2 to 3 s each on 4 vCPUs (AMD EPYC), summing to 25 s.", "Our DFT code, HSE06 single point of the perfect supercell for the step to the valence-band top (54 atoms, 1 k-point): 18 s on 16 vCPUs (Intel Xeon).", "Our DFT code, HSE06 single point with band edges for the step to the valence-band top (2 atoms, 576 k-points): 9 s on 16 vCPUs (Intel Xeon).", "Its runs, timed or not, include those on the perfect crystal, and the semilocal search for the defect's structures."]}}